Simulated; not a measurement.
{"formula": "Y5In", "space_group": "Cmmm", "property": "plasma frequency and Fermi velocity", "method": {"name": "r²SCAN", "program": "The DFT code and BoltzTraP2 26.3.1", "known_error": "In our tests on 28 metals, its plasma frequencies missed the measured ones by 13% in the median and were mostly too high, most of all in the magnets Fe and FeSn, at 1.7 and 2.6 times the measured."}, "notes": ["BoltzTraP2 interpolated the bands from 700 irreducible k-points. The sums over the Fermi surface are at 300 K, without spin–orbit coupling. The plasma frequency is Drude's, unscreened. All electrons are taken to have one mean free path λ, which isn't calculated. Correlations that make electrons heavier are left out.", "These are the figures of the magnetic order that is given, and can change much with that order."], "caution": "The crystal's structure or ground state is in some doubt; see the notes after the results.", "structure": {"cell": {"a": 4.921, "b": 15.228, "c": 4.895}, "sites": [["Y", "2a", 0, 0, 0], ["Y", "4i", 0, 0.3332, 0], ["Y", "4j", 0, 0.1586, 0.5], ["In", "2c", 0.5, 0, 0.5]], "relaxed_in": "r²SCAN", "starting_structure": "a calculated one from the Alexandria database"}, "values": {"plasma_frequency_eV": 1.87, "rms_fermi_velocity_1e5_m_per_s": 1.98, "resistivity_times_mean_free_path_1e-16_ohm_m2": 30.2, "lowest_plasma_frequency_eV": 1.65, "highest_plasma_frequency_eV": 2.08, "resistivity_times_mean_free_path_along_best_axis_1e-16_ohm_m2": 24.9, "resistivity_times_mean_free_path_along_worst_axis_1e-16_ohm_m2": 39.0}, "ground_state": {"method": "r²SCAN", "program": "dft", "energy_above_hull_meV_per_atom": 66, "magnetic_order": "antiferromagnetic", "kind_of_order_is_decided_in_this_method": false}, "notes_on_the_results": {"notes": ["The plasma frequency is 2.08 eV along c, 1.85 along a and 1.65 along b, with a root mean square of 1.87. On their own k-mesh, these sums have 1.04 states per eV and atom at the Fermi level.", "The resistivity times λ is 24.9 × 10⁻¹⁶ Ω m² along c, 29.6 along a and 39.0 along b, with a harmonic mean of 30.2.", "The remaining notes are on the crystal's structure and ground state.", "The magnetic order is undecided, since the lowest states are too close to rank with confidence. DFT often gives a metal weak moments that the real one lacks, so this one's may not be real."]}, "run_times": {"this_property": ["r²SCAN single point with band energies, 7 runs (12 atoms, 288 k-points, spin-polarised): from 41 s (bands at 320 k-points) to 79 s (bands at 700 k-points) on 16 vCPUs (AMD EPYC), summing to 6.3 min.", "BoltzTraP2, band interpolation and Boltzmann transport, 4 runs (12 atoms, 20 bands): from 4 s (285 irreducible k-points) to 6 s (700 irreducible k-points) on 4 vCPUs (AMD EPYC), summing to 20 s.", "Together these used 1.7 vCPU-hours."]}}